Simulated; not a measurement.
{"material": "amorphous Y₀.₈Ga₀.₂O₀.₉₁N₀.₃₉ on 4H-SiC", "family": "amorphous insulators on GaN and silicon carbide", "design": {"channel": "4H-SiC", "host": "Y", "guest": "Ga", "share": 0.2, "nitrogen": 0.3}, "what": "one periodic stack of amorphous Y₀.₈Ga₀.₂O₀.₉₁N₀.₃₉ and 4H-SiC(0001), with two interfaces", "formula": "Ga9Y36C120H24N21O48Si120", "method": "Quenched from the melt with the learned potential PET-MAD, and partly relaxed in r²SCAN with the channel's inner planes held. The barriers use this stack's line-up, HSE06 edges for the channel, and dielectric-dependent PBE0 edges for the vibrating glass. The channel is two mirrored halves, whose backs are capped with hydrogen and face each other across a gap.", "check_against_measurements": {"summary": "Barriers for holes were compared with 18 photoemission values from three groups, mostly of simple oxides on GaN. A change of insulator within one group's values was 0.63 eV off, against 1.03 eV for predicting no change, but among the metal oxides alone it was hardly better than predicting no change. Barriers for electrons failed the same check (1.6 eV off, no better than no change), and oxynitrides, the interface's own dipole and the other properties are unchecked.", "properties": {"barrier for holes": {"bar": "missed, with an error in a change of 0.63 eV, where 0.5 was allowed and predicting no change gives 1.03", "least_change_taken_as_resolved": "0.65 eV"}}, "failed": {"barrier for electrons": "an error in a change of 1.63 eV, against a bar of 0.50 and 1.60 for predicting no change"}}, "known_limit": "Against 12 measured cases on GaN and SiC, ten of this method's conduction edges were within about 0.8 eV, as often high as low. MgO's was about 3 eV too low, and that of an oxide of Al and Ti 1.5 eV too high. So a change in the barrier for electrons between insulators was no better than predicting none.", "caveats": ["By our own rule, a cell is partly crystallised if its cations' strongest Bragg peak is over half a perfect crystal's. Glassy ones have 0.15 to 0.4 of it, and some lie between.", "The hybrid's gaps of these glasses can miss those of real films by about 2 eV either way. Silica's is 9.9 eV against a measured 8.9 (Afanas'ev and Stesmans, 2000), and MgO's barriers on GaN are 2.3 eV for holes and 0.1 for electrons, against a measured 1.2 and 2.8 (Supardan and colleagues, 2019)."], "quench_ps": 13.8, "partly_crystallised": false, "strongest_bragg_peak_of_the_cations": 0.236, "barriers_ev": {"electrons": -1.042, "holes": 1.709}, "r2scan_gap_at_one_k_point_ev": 1.4, "largest_force_left_ev_angstrom": 0.047, "structure_from_learned_potential": {"lattice_angstrom": [[9.228, 5.328, 0.0], [-9.228, 5.328, 0.0], [0.0, 0.0, 47.355]], "sites_fractional": [["Si", 0.9999, 0.5005, 0.5772], ["Si", 0.1683, 0.8367, 0.5784], ["Si", 0.0044, 0.0065, 0.5817], ["Si", 0.1715, 0.3426, 0.581], ["Si", 0.3426, 0.6733, 0.5795], ["Si", 0.3343, 0.1698, 0.5786], ["Si", 0.5093, 0.5097, 0.581], ["Si", 0.6719, 0.8404, 0.5796], ["Si", 0.5039, 0.0065, 0.5795], ["Si", 0.6711, 0.3356, 0.5768], ["Si", 0.8394, 0.6689, 0.5789], ["Si", 0.8385, 0.1737, 0.5751], ["C", 0.1716, 0.6696, 0.5664], ["C", 0.3356, 0.0034, 0.5657], ["C", 0.1689, 0.1725, 0.5668], ["C", 0.3406, 0.5063, 0.5666], ["C", 0.5041, 0.8389, 0.566], ["C", 0.5027, 0.3383, 0.5664], ["C", 0.6723, 0.6723, 0.5661], ["C", 0.8384, 0.0039, 0.5654], ["C", 0.6681, 0.1689, 0.564], ["C", 0.8358, 0.5025, 0.5642], ["C", 0.0037, 0.8391, 0.5661], ["C", 0.0068, 0.3394, 0.5642], ["Si", 0.1679, 0.6671, 0.5258], ["Si", 0.3335, 0.0005, 0.5257], ["Si", 0.1664, 0.1675, 0.5264], ["Si", 0.3348, 0.5011, 0.5263], ["Si", 0.5005, 0.834, 0.5259], ["Si", 0.5, 0.3346, 0.5259], ["Si", 0.6672, 0.6675, 0.5261], ["Si", 0.8345, 0.9998, 0.5257], ["Si", 0.6662, 0.1664, 0.5249], ["Si", 0.8336, 0.5004, 0.525], ["Si", 0.0005, 0.835, 0.5261], ["Si", 0.0019, 0.3345, 0.525], ["C", 0.1667, 0.5, 0.5123], ["C", 0.3333, 0.8333, 0.5123], ["C", 0.1667, 1.0, 0.5123], ["C", 0.3333, 0.3333, 0.5123], ["C", 0.5, 0.6667, 0.5123], ["C", 0.5, 0.1667, 0.5123], ["C", 0.6667, 0.5, 0.5123], ["C", 0.8333, 0.8333, 0.5123], ["C", 0.6667, 1.0, 0.5123], ["C", 0.8333, 0.3333, 0.5123], ["C", 0.0, 0.6667, 0.5123], ["C", 0.0, 0.1667, 0.5123], ["Si", 0.1667, 0.5, 0.4724], ["Si", 0.3333, 0.8333, 0.4724], ["Si", 0.1667, 1.0, 0.4724], ["Si", 0.3333, 0.3333, 0.4724], ["Si", 0.5, 0.6667, 0.4724], ["Si", 0.5, 0.1667, 0.4724], ["Si", 0.6667, 0.5, 0.4724], ["Si", 0.8333, 0.8333, 0.4724], ["Si", 0.6667, 1.0, 0.4724], ["Si", 0.8333, 0.3333, 0.4724], ["Si", 0.0, 0.6667, 0.4724], ["Si", 0.0, 0.1667, 0.4724], ["C", 0.1667, 0.6667, 0.459], ["C", 0.3333, 0.0, 0.459], ["C", 0.1667, 0.1667, 0.459], ["C", 0.3333, 0.5, 0.459], ["C", 0.5, 0.8333, 0.459], ["C", 0.5, 0.3333, 0.459], ["C", 0.6667, 0.6667, 0.459], ["C", 0.8333, 0.0, 0.459], ["C", 0.6667, 0.1667, 0.459], ["C", 0.8333, 0.5, 0.459], ["C", 0.0, 0.8333, 0.459], ["C", 0.0, 0.3333, 0.459], ["Si", 0.1667, 0.6667, 0.4192], ["Si", 0.3333, 0.0, 0.4192], ["Si", 0.1667, 0.1667, 0.4192], ["Si", 0.3333, 0.5, 0.4192], ["Si", 0.5, 0.8333, 0.4192], ["Si", 0.5, 0.3333, 0.4192], ["Si", 0.6667, 0.6667, 0.4192], ["Si", 0.8333, 0.0, 0.4192], ["Si", 0.6667, 0.1667, 0.4192], ["Si", 0.8333, 0.5, 0.4192], ["Si", 0.0, 0.8333, 0.4192], ["Si", 0.0, 0.3333, 0.4192], ["C", 1.0, 0.5, 0.406], ["C", 0.1667, 0.8333, 0.406], ["C", 0.0, 0.0, 0.406], ["C", 0.1667, 0.3333, 0.406], ["C", 0.3333, 0.6667, 0.406], ["C", 0.3333, 0.1667, 0.406], ["C", 0.5, 0.5, 0.406], ["C", 0.6667, 0.8333, 0.406], ["C", 0.5, 1.0, 0.406], ["C", 0.6667, 0.3333, 0.406], ["C", 0.8333, 0.6667, 0.406], ["C", 0.8333, 0.1667, 0.406], ["Si", 1.0, 0.5, 0.366], ["Si", 0.1667, 0.8333, 0.366], ["Si", 0.0, 0.0, 0.366], ["Si", 0.1667, 0.3333, 0.366], ["Si", 0.3333, 0.6667, 0.366], ["Si", 0.3333, 0.1667, 0.366], ["Si", 0.5, 0.5, 0.366], ["Si", 0.6667, 0.8333, 0.366], ["Si", 0.5, 1.0, 0.366], ["Si", 0.6667, 0.3333, 0.366], ["Si", 0.8333, 0.6667, 0.366], ["Si", 0.8333, 0.1667, 0.366], ["C", 0.1667, 0.6667, 0.3527], ["C", 0.3333, 0.0, 0.3527], ["C", 0.1667, 0.1667, 0.3527], ["C", 0.3333, 0.5, 0.3527], ["C", 0.5, 0.8333, 0.3527], ["C", 0.5, 0.3333, 0.3527], ["C", 0.6667, 0.6667, 0.3527], ["C", 0.8333, 0.0, 0.3527], ["C", 0.6667, 0.1667, 0.3527], ["C", 0.8333, 0.5, 0.3527], ["C", 0.0, 0.8333, 0.3527], ["C", 0.0, 0.3333, 0.3527], ["H", 0.1667, 0.6667, 0.3301], ["H", 0.3333, 0.0, 0.3301], ["H", 0.1667, 0.1667, 0.3301], ["H", 0.3333, 0.5, 0.3301], ["H", 0.5, 0.8333, 0.3301], ["H", 0.5, 0.3333, 0.3301], ["H", 0.6667, 0.6667, 0.3301], ["H", 0.8333, 0.0, 0.3301], ["H", 0.6667, 0.1667, 0.3301], ["H", 0.8333, 0.5, 0.3301], ["H", 0.0, 0.8333, 0.3301], ["H", 0.0, 0.3333, 0.3301], ["Si", 0.9993, 0.5, 0.9988], ["Si", 0.1626, 0.8332, 0.9982], ["Si", 0.9998, 0.0031, 0.9981], ["Si", 0.1615, 0.3308, 0.9985], ["Si", 0.3319, 0.6702, 0.9998], ["Si", 0.3296, 0.1663, 0.0004], ["Si", 0.4961, 0.5058, 0.9994], ["Si", 0.667, 0.8395, 0.9998], ["Si", 0.4998, 0.0038, 0.0032], ["Si", 0.66, 0.34, 0.9977], ["Si", 0.8315, 0.6694, 0.0009], ["Si", 0.8296, 0.1716, 0.0006], ["C", 0.165, 0.6686, 0.0126], ["C", 0.329, 0.9996, 0.0135], ["C", 0.1639, 0.1662, 0.0131], ["C", 0.3288, 0.502, 0.0125], ["C", 0.4992, 0.8345, 0.0138], ["C", 0.4949, 0.337, 0.0129], ["C", 0.6647, 0.6703, 0.0132], ["C", 0.8339, 0.0044, 0.0125], ["C", 0.6648, 0.1739, 0.0136], ["C", 0.8315, 0.5015, 0.0124], ["C", 0.999, 0.8364, 0.0124], ["C", 0.998, 0.3348, 0.0132], ["Si", 0.1663, 0.6669, 0.0527], ["Si", 0.3318, 0.9996, 0.0533], ["Si", 0.1659, 0.1665, 0.0528], ["Si", 0.3323, 0.5002, 0.0527], ["Si", 0.4998, 0.8328, 0.0535], ["Si", 0.4993, 0.3341, 0.0528], ["Si", 0.6661, 0.6671, 0.0531], ["Si", 0.834, 0.0008, 0.0528], ["Si", 0.6668, 0.1689, 0.0533], ["Si", 0.8329, 0.4997, 0.0526], ["Si", 0.0004, 0.8343, 0.0527], ["Si", 0.9999, 0.3338, 0.0529], ["C", 0.1667, 0.5, 0.0663], ["C", 0.3333, 0.8333, 0.0663], ["C", 0.1667, 1.0, 0.0663], ["C", 0.3333, 0.3333, 0.0663], ["C", 0.5, 0.6667, 0.0663], ["C", 0.5, 0.1667, 0.0663], ["C", 0.6667, 0.5, 0.0663], ["C", 0.8333, 0.8333, 0.0663], ["C", 0.6667, 1.0, 0.0663], ["C", 0.8333, 0.3333, 0.0663], ["C", 0.0, 0.6667, 0.0663], ["C", 0.0, 0.1667, 0.0663], ["Si", 0.1667, 0.5, 0.1063], ["Si", 0.3333, 0.8333, 0.1063], ["Si", 0.1667, 1.0, 0.1063], ["Si", 0.3333, 0.3333, 0.1063], ["Si", 0.5, 0.6667, 0.1063], ["Si", 0.5, 0.1667, 0.1063], ["Si", 0.6667, 0.5, 0.1063], ["Si", 0.8333, 0.8333, 0.1063], ["Si", 0.6667, 1.0, 0.1063], ["Si", 0.8333, 0.3333, 0.1063], ["Si", 0.0, 0.6667, 0.1063], ["Si", 0.0, 0.1667, 0.1063], ["C", 0.1667, 0.6667, 0.1197], ["C", 0.3333, 0.0, 0.1197], ["C", 0.1667, 0.1667, 0.1197], ["C", 0.3333, 0.5, 0.1197], ["C", 0.5, 0.8333, 0.1197], ["C", 0.5, 0.3333, 0.1197], ["C", 0.6667, 0.6667, 0.1197], ["C", 0.8333, 0.0, 0.1197], ["C", 0.6667, 0.1667, 0.1197], ["C", 0.8333, 0.5, 0.1197], ["C", 0.0, 0.8333, 0.1197], ["C", 0.0, 0.3333, 0.1197], ["Si", 0.1667, 0.6667, 0.1595], ["Si", 0.3333, 0.0, 0.1595], ["Si", 0.1667, 0.1667, 0.1595], ["Si", 0.3333, 0.5, 0.1595], ["Si", 0.5, 0.8333, 0.1595], ["Si", 0.5, 0.3333, 0.1595], ["Si", 0.6667, 0.6667, 0.1595], ["Si", 0.8333, 0.0, 0.1595], ["Si", 0.6667, 0.1667, 0.1595], ["Si", 0.8333, 0.5, 0.1595], ["Si", 0.0, 0.8333, 0.1595], ["Si", 0.0, 0.3333, 0.1595], ["C", 1.0, 0.5, 0.1727], ["C", 0.1667, 0.8333, 0.1727], ["C", 0.0, 0.0, 0.1727], ["C", 0.1667, 0.3333, 0.1727], ["C", 0.3333, 0.6667, 0.1727], ["C", 0.3333, 0.1667, 0.1727], ["C", 0.5, 0.5, 0.1727], ["C", 0.6667, 0.8333, 0.1727], ["C", 0.5, 1.0, 0.1727], ["C", 0.6667, 0.3333, 0.1727], ["C", 0.8333, 0.6667, 0.1727], ["C", 0.8333, 0.1667, 0.1727], ["Si", 1.0, 0.5, 0.2127], ["Si", 0.1667, 0.8333, 0.2127], ["Si", 0.0, 0.0, 0.2127], ["Si", 0.1667, 0.3333, 0.2127], ["Si", 0.3333, 0.6667, 0.2127], ["Si", 0.3333, 0.1667, 0.2127], ["Si", 0.5, 0.5, 0.2127], ["Si", 0.6667, 0.8333, 0.2127], ["Si", 0.5, 1.0, 0.2127], ["Si", 0.6667, 0.3333, 0.2127], ["Si", 0.8333, 0.6667, 0.2127], ["Si", 0.8333, 0.1667, 0.2127], ["C", 0.1667, 0.6667, 0.226], ["C", 0.3333, 0.0, 0.226], ["C", 0.1667, 0.1667, 0.226], ["C", 0.3333, 0.5, 0.226], ["C", 0.5, 0.8333, 0.226], ["C", 0.5, 0.3333, 0.226], ["C", 0.6667, 0.6667, 0.226], ["C", 0.8333, 0.0, 0.226], ["C", 0.6667, 0.1667, 0.226], ["C", 0.8333, 0.5, 0.226], ["C", 0.0, 0.8333, 0.226], ["C", 0.0, 0.3333, 0.226], ["H", 0.1667, 0.6667, 0.2486], ["H", 0.3333, 0.0, 0.2486], ["H", 0.1667, 0.1667, 0.2486], ["H", 0.3333, 0.5, 0.2486], ["H", 0.5, 0.8333, 0.2486], ["H", 0.5, 0.3333, 0.2486], ["H", 0.6667, 0.6667, 0.2486], ["H", 0.8333, 0.0, 0.2486], ["H", 0.6667, 0.1667, 0.2486], ["H", 0.8333, 0.5, 0.2486], ["H", 0.0, 0.8333, 0.2486], ["H", 0.0, 0.3333, 0.2486], ["O", 0.5056, 0.0128, 0.6137], ["O", 0.0901, 0.3634, 0.9052], ["O", 0.8449, 0.1864, 0.6093], ["N", 0.5206, 0.5209, 0.6184], ["O", 0.0536, 0.2527, 0.7072], ["Y", 0.2882, 0.691, 0.7693], ["O", 0.3984, 0.1922, 0.6755], ["Y", 0.5005, 0.6063, 0.7055], ["O", 0.0357, 0.0616, 0.8997], ["O", 0.4259, 0.9592, 0.9176], ["N", 0.7968, 0.3233, 0.7285], ["O", 0.3534, 0.6811, 0.6162], ["O", 0.7094, 0.408, 0.6686], ["Y", 0.6261, 0.476, 0.8935], ["O", 0.0214, 0.4964, 0.6724], ["O", 0.781, 0.7143, 0.7881], ["Y", 0.5401, 0.626, 0.8323], ["Y", 0.1588, 0.6537, 0.6381], ["Y", 0.5415, 0.958, 0.8802], ["O", 0.0924, 0.07, 0.6751], ["O", 0.9131, 0.7596, 0.6802], ["N", 0.6667, 0.8582, 0.8544], ["N", 0.1632, 0.8322, 0.9613], ["Y", 0.1599, 0.483, 0.7086], ["O", 0.3037, 0.8422, 0.6658], ["Y", 0.1942, 0.2911, 0.8762], ["O", 0.7309, 0.6955, 0.9121], ["Y", 0.6469, 0.1665, 0.9392], ["Y", 0.8752, 0.3169, 0.8766], ["O", 0.442, 0.2203, 0.7459], ["Ga", 0.1269, 0.7716, 0.87], ["O", 0.0077, 0.5681, 0.8571], ["O", 0.6738, 0.3275, 0.6113], ["N", 0.3104, 0.4534, 0.6748], ["O", 0.3378, 0.5077, 0.8546], ["N", 0.6439, 0.3442, 0.9616], ["Y", 0.5876, 0.2748, 0.7058], ["Ga", 0.3484, 0.4965, 0.6347], ["O", 0.8456, 0.6593, 0.6127], ["O", 0.1134, 0.6877, 0.7991], ["O", 0.3305, 0.4182, 0.737], ["Y", 0.8323, 0.334, 0.6413], ["N", 0.1785, 0.9776, 0.7191], ["Ga", 0.669, 0.6843, 0.9495], ["Y", 0.2395, 0.9194, 0.8144], ["N", 0.7422, 0.4052, 0.7913], ["N", 0.148, 0.0649, 0.7842], ["O", 0.4499, 0.7385, 0.8019], ["Y", 0.8868, 0.5611, 0.7006], ["Y", 0.2612, 0.3192, 0.7788], ["O", 0.5607, 0.0507, 0.7167], ["O", 0.365, 0.6947, 0.7244], ["Y", 0.0719, 0.2415, 0.6558], ["Y", 0.1666, 0.006, 0.9327], ["Y", 0.8661, 0.8631, 0.8778], ["O", 0.6549, 0.1632, 0.853], ["O", 0.3381, 0.6843, 0.9639], ["Y", 0.2865, 0.4851, 0.9371], ["Y", 0.5321, 0.8901, 0.6466], ["O", 0.9881, 0.4955, 0.6117], ["O", 0.3402, 0.9174, 0.7617], ["Ga", 0.25, 0.0341, 0.7554], ["N", 0.1511, 0.3183, 0.9631], ["N", 0.0272, 0.2944, 0.8444], ["N", 0.0045, 0.0149, 0.6189], ["N", 0.4951, 0.5181, 0.9624], ["O", 0.0061, 0.0064, 0.9628], ["O", 0.3341, 0.1633, 0.6137], ["O", 0.4675, 0.4223, 0.8002], ["O", 0.0221, 0.8419, 0.8445], ["Y", 0.8143, 0.1187, 0.7101], ["O", 0.1644, 0.8302, 0.6134], ["Y", 0.9001, 0.9435, 0.7736], ["Y", 0.5851, 0.3014, 0.8262], ["O", 0.8273, 0.6768, 0.9658], ["Y", 0.9364, 0.6074, 0.9359], ["Ga", 0.3418, 0.8532, 0.9501], ["O", 0.6537, 0.5198, 0.7195], ["Y", 0.5927, 0.1422, 0.7634], ["N", 0.1755, 0.3632, 0.6168], ["Ga", 0.9617, 0.2448, 0.8081], ["Y", 0.1976, 0.999, 0.644], ["Y", 0.8833, 0.6284, 0.8225], ["Ga", 0.9949, 0.9223, 0.7034], ["O", 0.6723, 0.8415, 0.965], ["N", 0.3101, 0.8407, 0.8531], ["N", 0.6777, 0.5271, 0.8485], ["Y", 0.7419, 0.7189, 0.6428], ["O", 0.7644, 0.1234, 0.9055], ["Y", 0.5148, 0.3289, 0.6384], ["N", 0.3895, 0.3344, 0.9097], ["O", 0.8155, 0.1699, 0.966], ["O", 0.6002, 0.7594, 0.6729], ["Y", 0.1802, 0.5551, 0.8339], ["Ga", 0.4694, 0.3368, 0.9474], ["Y", 0.3303, 0.8823, 0.7115], ["O", 0.3289, 0.1615, 0.9652], ["O", 0.7876, 0.4198, 0.9063], ["Y", 0.6339, 0.5038, 0.767], ["O", 0.0022, 0.5015, 0.9645], ["N", 0.6752, 0.8532, 0.6159], ["Y", 0.6151, 0.9688, 0.819], ["N", 0.8034, 0.0904, 0.788], ["O", 0.8681, 0.9457, 0.7275], ["N", 0.8131, 0.1187, 0.6627], ["O", 0.0743, 0.6132, 0.7323], ["O", 0.4819, 0.0839, 0.805], ["Ga", 0.8357, 0.027, 0.6282], ["Y", 0.9384, 0.4498, 0.7652], ["Y", 0.9659, 0.1664, 0.9353], ["O", 0.0533, 0.7943, 0.9036], ["O", 0.5019, 0.9985, 0.9689], ["N", 0.1145, 0.4161, 0.7864], ["Y", 0.2588, 0.2257, 0.7066]]}, "structure_after_r2scan": {"lattice_angstrom": [[9.228, 5.328, 0.0], [-9.228, 5.328, 0.0], [0.0, 0.0, 47.355]], "sites_fractional": [["Si", 0.9939, 0.4944, 0.5768], ["Si", 0.165, 0.8295, 0.5782], ["Si", 0.0029, 0.0031, 0.5814], ["Si", 0.1666, 0.3382, 0.5809], ["Si", 0.3395, 0.6677, 0.5794], ["Si", 0.3306, 0.1641, 0.5786], ["Si", 0.5059, 0.502, 0.5809], ["Si", 0.6671, 0.8325, 0.5791], ["Si", 0.5011, 0.0017, 0.5798], ["Si", 0.6683, 0.3313, 0.577], ["Si", 0.8368, 0.6655, 0.5786], ["Si", 0.8348, 0.1677, 0.5748], ["C", 0.168, 0.6633, 0.5664], ["C", 0.3327, 0.9983, 0.566], ["C", 0.167, 0.1695, 0.5667], ["C", 0.3377, 0.5012, 0.5668], ["C", 0.5009, 0.8346, 0.5661], ["C", 0.4997, 0.3323, 0.5664], ["C", 0.6687, 0.6664, 0.566], ["C", 0.835, 0.9984, 0.5653], ["C", 0.6655, 0.1648, 0.5643], ["C", 0.832, 0.499, 0.5641], ["C", 0.0018, 0.8353, 0.566], ["C", 0.0024, 0.3342, 0.5641], ["Si", 0.1672, 0.6659, 0.5257], ["Si", 0.3332, 0.9997, 0.5258], ["Si", 0.1662, 0.1671, 0.5263], ["Si", 0.3344, 0.5001, 0.5263], ["Si", 0.5, 0.8335, 0.5259], ["Si", 0.4996, 0.3335, 0.5259], ["Si", 0.6666, 0.6664, 0.5259], ["Si", 0.8339, 0.9988, 0.5255], ["Si", 0.6656, 0.1658, 0.525], ["Si", 0.8328, 0.4997, 0.5249], ["Si", 0.0002, 0.8344, 0.526], ["Si", 0.0012, 0.3337, 0.5249], ["C", 0.1667, 0.5, 0.5123], ["C", 0.3333, 0.8333, 0.5123], ["C", 0.1667, 1.0, 0.5123], ["C", 0.3333, 0.3333, 0.5123], ["C", 0.5, 0.6667, 0.5123], ["C", 0.5, 0.1667, 0.5123], ["C", 0.6667, 0.5, 0.5123], ["C", 0.8333, 0.8333, 0.5123], ["C", 0.6667, 1.0, 0.5123], ["C", 0.8333, 0.3333, 0.5123], ["C", 0.0, 0.6667, 0.5123], ["C", 0.0, 0.1667, 0.5123], ["Si", 0.1667, 0.5, 0.4724], ["Si", 0.3333, 0.8333, 0.4724], ["Si", 0.1667, 1.0, 0.4724], ["Si", 0.3333, 0.3333, 0.4724], ["Si", 0.5, 0.6667, 0.4724], ["Si", 0.5, 0.1667, 0.4724], ["Si", 0.6667, 0.5, 0.4724], ["Si", 0.8333, 0.8333, 0.4724], ["Si", 0.6667, 1.0, 0.4724], ["Si", 0.8333, 0.3333, 0.4724], ["Si", 0.0, 0.6667, 0.4724], ["Si", 0.0, 0.1667, 0.4724], ["C", 0.1667, 0.6667, 0.459], ["C", 0.3333, 0.0, 0.459], ["C", 0.1667, 0.1667, 0.459], ["C", 0.3333, 0.5, 0.459], ["C", 0.5, 0.8333, 0.459], ["C", 0.5, 0.3333, 0.459], ["C", 0.6667, 0.6667, 0.459], ["C", 0.8333, 0.0, 0.459], ["C", 0.6667, 0.1667, 0.459], ["C", 0.8333, 0.5, 0.459], ["C", 0.0, 0.8333, 0.459], ["C", 0.0, 0.3333, 0.459], ["Si", 0.1667, 0.6667, 0.4192], ["Si", 0.3333, 0.0, 0.4192], ["Si", 0.1667, 0.1667, 0.4192], ["Si", 0.3333, 0.5, 0.4192], ["Si", 0.5, 0.8333, 0.4192], ["Si", 0.5, 0.3333, 0.4192], ["Si", 0.6667, 0.6667, 0.4192], ["Si", 0.8333, 0.0, 0.4192], ["Si", 0.6667, 0.1667, 0.4192], ["Si", 0.8333, 0.5, 0.4192], ["Si", 0.0, 0.8333, 0.4192], ["Si", 0.0, 0.3333, 0.4192], ["C", 1.0, 0.5, 0.406], ["C", 0.1667, 0.8333, 0.406], ["C", 0.0, 0.0, 0.406], ["C", 0.1667, 0.3333, 0.406], ["C", 0.3333, 0.6667, 0.406], ["C", 0.3333, 0.1667, 0.406], ["C", 0.5, 0.5, 0.406], ["C", 0.6667, 0.8333, 0.406], ["C", 0.5, 1.0, 0.406], ["C", 0.6667, 0.3333, 0.406], ["C", 0.8333, 0.6667, 0.406], ["C", 0.8333, 0.1667, 0.406], ["Si", 1.0, 0.5, 0.366], ["Si", 0.1667, 0.8333, 0.366], ["Si", 0.0, 0.0, 0.366], ["Si", 0.1667, 0.3333, 0.366], ["Si", 0.3333, 0.6667, 0.366], ["Si", 0.3333, 0.1667, 0.366], ["Si", 0.5, 0.5, 0.366], ["Si", 0.6667, 0.8333, 0.366], ["Si", 0.5, 1.0, 0.366], ["Si", 0.6667, 0.3333, 0.366], ["Si", 0.8333, 0.6667, 0.366], ["Si", 0.8333, 0.1667, 0.366], ["C", 0.1667, 0.6667, 0.3527], ["C", 0.3333, 0.0, 0.3527], ["C", 0.1667, 0.1667, 0.3527], ["C", 0.3333, 0.5, 0.3527], ["C", 0.5, 0.8333, 0.3527], ["C", 0.5, 0.3333, 0.3527], ["C", 0.6667, 0.6667, 0.3527], ["C", 0.8333, 0.0, 0.3527], ["C", 0.6667, 0.1667, 0.3527], ["C", 0.8333, 0.5, 0.3527], ["C", 0.0, 0.8333, 0.3527], ["C", 0.0, 0.3333, 0.3527], ["H", 0.1667, 0.6667, 0.3301], ["H", 0.3333, 0.0, 0.3301], ["H", 0.1667, 0.1667, 0.3301], ["H", 0.3333, 0.5, 0.3301], ["H", 0.5, 0.8333, 0.3301], ["H", 0.5, 0.3333, 0.3301], ["H", 0.6667, 0.6667, 0.3301], ["H", 0.8333, 0.0, 0.3301], ["H", 0.6667, 0.1667, 0.3301], ["H", 0.8333, 0.5, 0.3301], ["H", 0.0, 0.8333, 0.3301], ["H", 0.0, 0.3333, 0.3301], ["Si", 0.0011, 0.498, 0.9993], ["Si", 0.165, 0.8306, 0.9986], ["Si", 0.001, 0.9998, 0.9988], ["Si", 0.1613, 0.3273, 0.9992], ["Si", 0.3329, 0.6681, 0.0003], ["Si", 0.3307, 0.1636, 0.0009], ["Si", 0.4966, 0.5022, 0.9995], ["Si", 0.6677, 0.8361, 0.9993], ["Si", 0.5009, 0.0021, 0.0031], ["Si", 0.6627, 0.3374, 0.998], ["Si", 0.833, 0.6674, 0.0012], ["Si", 0.8304, 0.1687, 0.0007], ["C", 0.1662, 0.6662, 0.013], ["C", 0.3307, 0.9978, 0.0138], ["C", 0.165, 0.1638, 0.0134], ["C", 0.3298, 0.4996, 0.0125], ["C", 0.5007, 0.8331, 0.0136], ["C", 0.4966, 0.3346, 0.0128], ["C", 0.6653, 0.6676, 0.0131], ["C", 0.8342, 0.0016, 0.0123], ["C", 0.666, 0.1713, 0.0136], ["C", 0.8333, 0.5, 0.0125], ["C", 0.0002, 0.8338, 0.0126], ["C", 0.9982, 0.3323, 0.0134], ["Si", 0.1665, 0.6666, 0.0529], ["Si", 0.332, 0.9992, 0.0534], ["Si", 0.166, 0.1659, 0.053], ["Si", 0.3324, 0.4997, 0.0528], ["Si", 0.5002, 0.8327, 0.0534], ["Si", 0.4995, 0.3337, 0.0529], ["Si", 0.666, 0.6667, 0.0531], ["Si", 0.8338, 0.0002, 0.0527], ["Si", 0.667, 0.1685, 0.0533], ["Si", 0.8332, 0.4993, 0.0527], ["Si", 0.0007, 0.8338, 0.0528], ["Si", 0.9998, 0.3332, 0.053], ["C", 0.1667, 0.5, 0.0663], ["C", 0.3333, 0.8333, 0.0663], ["C", 0.1667, 1.0, 0.0663], ["C", 0.3333, 0.3333, 0.0663], ["C", 0.5, 0.6667, 0.0663], ["C", 0.5, 0.1667, 0.0663], ["C", 0.6667, 0.5, 0.0663], ["C", 0.8333, 0.8333, 0.0663], ["C", 0.6667, 1.0, 0.0663], ["C", 0.8333, 0.3333, 0.0663], ["C", 0.0, 0.6667, 0.0663], ["C", 0.0, 0.1667, 0.0663], ["Si", 0.1667, 0.5, 0.1063], ["Si", 0.3333, 0.8333, 0.1063], ["Si", 0.1667, 1.0, 0.1063], ["Si", 0.3333, 0.3333, 0.1063], ["Si", 0.5, 0.6667, 0.1063], ["Si", 0.5, 0.1667, 0.1063], ["Si", 0.6667, 0.5, 0.1063], ["Si", 0.8333, 0.8333, 0.1063], ["Si", 0.6667, 1.0, 0.1063], ["Si", 0.8333, 0.3333, 0.1063], ["Si", 0.0, 0.6667, 0.1063], ["Si", 0.0, 0.1667, 0.1063], ["C", 0.1667, 0.6667, 0.1197], ["C", 0.3333, 0.0, 0.1197], ["C", 0.1667, 0.1667, 0.1197], ["C", 0.3333, 0.5, 0.1197], ["C", 0.5, 0.8333, 0.1197], ["C", 0.5, 0.3333, 0.1197], ["C", 0.6667, 0.6667, 0.1197], ["C", 0.8333, 0.0, 0.1197], ["C", 0.6667, 0.1667, 0.1197], ["C", 0.8333, 0.5, 0.1197], ["C", 0.0, 0.8333, 0.1197], ["C", 0.0, 0.3333, 0.1197], ["Si", 0.1667, 0.6667, 0.1595], ["Si", 0.3333, 0.0, 0.1595], ["Si", 0.1667, 0.1667, 0.1595], ["Si", 0.3333, 0.5, 0.1595], ["Si", 0.5, 0.8333, 0.1595], ["Si", 0.5, 0.3333, 0.1595], ["Si", 0.6667, 0.6667, 0.1595], ["Si", 0.8333, 0.0, 0.1595], ["Si", 0.6667, 0.1667, 0.1595], ["Si", 0.8333, 0.5, 0.1595], ["Si", 0.0, 0.8333, 0.1595], ["Si", 0.0, 0.3333, 0.1595], ["C", 1.0, 0.5, 0.1727], ["C", 0.1667, 0.8333, 0.1727], ["C", 0.0, 0.0, 0.1727], ["C", 0.1667, 0.3333, 0.1727], ["C", 0.3333, 0.6667, 0.1727], ["C", 0.3333, 0.1667, 0.1727], ["C", 0.5, 0.5, 0.1727], ["C", 0.6667, 0.8333, 0.1727], ["C", 0.5, 1.0, 0.1727], ["C", 0.6667, 0.3333, 0.1727], ["C", 0.8333, 0.6667, 0.1727], ["C", 0.8333, 0.1667, 0.1727], ["Si", 1.0, 0.5, 0.2127], ["Si", 0.1667, 0.8333, 0.2127], ["Si", 0.0, 0.0, 0.2127], ["Si", 0.1667, 0.3333, 0.2127], ["Si", 0.3333, 0.6667, 0.2127], ["Si", 0.3333, 0.1667, 0.2127], ["Si", 0.5, 0.5, 0.2127], ["Si", 0.6667, 0.8333, 0.2127], ["Si", 0.5, 1.0, 0.2127], ["Si", 0.6667, 0.3333, 0.2127], ["Si", 0.8333, 0.6667, 0.2127], ["Si", 0.8333, 0.1667, 0.2127], ["C", 0.1667, 0.6667, 0.226], ["C", 0.3333, 0.0, 0.226], ["C", 0.1667, 0.1667, 0.226], ["C", 0.3333, 0.5, 0.226], ["C", 0.5, 0.8333, 0.226], ["C", 0.5, 0.3333, 0.226], ["C", 0.6667, 0.6667, 0.226], ["C", 0.8333, 0.0, 0.226], ["C", 0.6667, 0.1667, 0.226], ["C", 0.8333, 0.5, 0.226], ["C", 0.0, 0.8333, 0.226], ["C", 0.0, 0.3333, 0.226], ["H", 0.1667, 0.6667, 0.2486], ["H", 0.3333, 0.0, 0.2486], ["H", 0.1667, 0.1667, 0.2486], ["H", 0.3333, 0.5, 0.2486], ["H", 0.5, 0.8333, 0.2486], ["H", 0.5, 0.3333, 0.2486], ["H", 0.6667, 0.6667, 0.2486], ["H", 0.8333, 0.0, 0.2486], ["H", 0.6667, 0.1667, 0.2486], ["H", 0.8333, 0.5, 0.2486], ["H", 0.0, 0.8333, 0.2486], ["H", 0.0, 0.3333, 0.2486], ["O", 0.5013, 0.0049, 0.6145], ["O", 0.098, 0.3523, 0.906], ["O", 0.8393, 0.1721, 0.6091], ["N", 0.5151, 0.5045, 0.6184], ["O", 0.0389, 0.2146, 0.7072], ["Y", 0.2793, 0.6423, 0.771], ["O", 0.3841, 0.1544, 0.6746], ["Y", 0.4915, 0.5678, 0.7055], ["O", 0.0435, 0.0483, 0.9005], ["O", 0.4343, 0.9437, 0.9169], ["N", 0.7616, 0.2535, 0.7302], ["O", 0.3505, 0.6725, 0.616], ["O", 0.6988, 0.3711, 0.6699], ["Y", 0.6283, 0.4574, 0.8928], ["O", 0.0166, 0.4717, 0.6723], ["O", 0.7926, 0.6962, 0.7898], ["Y", 0.5588, 0.6091, 0.8311], ["Y", 0.1497, 0.6301, 0.6368], ["Y", 0.5566, 0.9394, 0.8811], ["O", 0.0763, 0.0282, 0.6752], ["O", 0.8874, 0.714, 0.6809], ["N", 0.68, 0.8377, 0.8541], ["N", 0.1674, 0.8278, 0.9617], ["Y", 0.1502, 0.4437, 0.7072], ["O", 0.29, 0.8164, 0.665], ["Y", 0.2078, 0.2758, 0.8789], ["O", 0.735, 0.6764, 0.9122], ["Y", 0.6519, 0.1628, 0.9385], ["Y", 0.8851, 0.2999, 0.8777], ["O", 0.42, 0.1661, 0.7439], ["Ga", 0.1341, 0.7493, 0.8718], ["O", 0.0176, 0.5454, 0.8592], ["O", 0.6697, 0.3221, 0.6117], ["N", 0.3098, 0.4117, 0.674], ["O", 0.359, 0.4867, 0.8544], ["N", 0.6522, 0.3432, 0.9616], ["Y", 0.5724, 0.2304, 0.7051], ["Ga", 0.3419, 0.4751, 0.6345], ["O", 0.8421, 0.6579, 0.6125], ["O", 0.1344, 0.6653, 0.8029], ["O", 0.3203, 0.377, 0.7349], ["Y", 0.827, 0.314, 0.6405], ["N", 0.155, 0.9236, 0.7194], ["Ga", 0.6697, 0.6744, 0.9494], ["Y", 0.2536, 0.8916, 0.8163], ["N", 0.7707, 0.3947, 0.7926], ["N", 0.1514, 0.0363, 0.7845], ["O", 0.4658, 0.7225, 0.8004], ["Y", 0.8729, 0.5229, 0.7015], ["Y", 0.2782, 0.2891, 0.7774], ["O", 0.5362, 0.996, 0.7131], ["O", 0.3478, 0.6491, 0.7242], ["Y", 0.0651, 0.2069, 0.6533], ["Y", 0.1719, 0.9991, 0.9342], ["Y", 0.8834, 0.8471, 0.8788], ["O", 0.6667, 0.1391, 0.852], ["O", 0.3395, 0.6791, 0.9644], ["Y", 0.2827, 0.4796, 0.9387], ["Y", 0.5198, 0.8699, 0.646], ["O", 0.9746, 0.4831, 0.6113], ["O", 0.328, 0.8733, 0.761], ["Ga", 0.2312, 0.9838, 0.7551], ["N", 0.1496, 0.3113, 0.9638], ["N", 0.0416, 0.2763, 0.8473], ["N", 0.0042, 0.0146, 0.6186], ["N", 0.4948, 0.5097, 0.9621], ["O", 0.009, 0.0006, 0.9634], ["O", 0.3264, 0.1548, 0.6139], ["O", 0.487, 0.395, 0.7979], ["O", 0.0359, 0.8206, 0.8451], ["Y", 0.7969, 0.071, 0.7079], ["O", 0.16, 0.8145, 0.6131], ["Y", 0.9086, 0.9221, 0.7736], ["Y", 0.6022, 0.2802, 0.8248], ["O", 0.8294, 0.673, 0.9661], ["Y", 0.9267, 0.59, 0.9367], ["Ga", 0.3459, 0.8483, 0.9502], ["O", 0.6497, 0.4829, 0.7207], ["Y", 0.5575, 0.0773, 0.76], ["N", 0.164, 0.359, 0.617], ["Ga", 0.9944, 0.2244, 0.8109], ["Y", 0.1996, 0.9785, 0.6437], ["Y", 0.9006, 0.6046, 0.823], ["Ga", 0.9773, 0.8789, 0.7029], ["O", 0.6734, 0.8338, 0.9643], ["N", 0.3181, 0.8133, 0.8553], ["N", 0.687, 0.4995, 0.8477], ["Y", 0.7256, 0.6966, 0.6427], ["O", 0.7687, 0.1055, 0.906], ["Y", 0.5068, 0.3102, 0.6392], ["N", 0.3963, 0.3126, 0.9101], ["O", 0.8179, 0.1668, 0.9659], ["O", 0.5805, 0.731, 0.6736], ["Y", 0.1974, 0.537, 0.8366], ["Ga", 0.4752, 0.3304, 0.9481], ["Y", 0.3108, 0.8319, 0.7106], ["O", 0.3311, 0.1581, 0.9657], ["O", 0.7833, 0.3933, 0.9068], ["Y", 0.6632, 0.4904, 0.7677], ["O", 0.006, 0.4978, 0.9648], ["N", 0.6663, 0.8357, 0.6157], ["Y", 0.64, 0.9571, 0.8194], ["N", 0.8349, 0.0823, 0.7889], ["O", 0.8554, 0.9079, 0.7278], ["N", 0.8055, 0.0937, 0.6618], ["O", 0.0443, 0.5422, 0.7342], ["O", 0.4901, 0.0552, 0.8044], ["Ga", 0.8249, 0.0082, 0.6269], ["Y", 0.9188, 0.3589, 0.765], ["Y", 0.9672, 0.1532, 0.9366], ["O", 0.0499, 0.7743, 0.9036], ["O", 0.5026, 0.999, 0.9686], ["N", 0.1392, 0.3929, 0.7882], ["Y", 0.2415, 0.1818, 0.7061]]}, "definitions": "The barrier for holes is the channel's valence edge less the insulator's, and that for electrons is the insulator's conduction edge less the channel's. By our own rule, the glass's valence edge passes over one filled level for every 20 anions, which in oxides usually puts it 0.2 to 0.7 eV under the highest, and with nitrogen can put it further. Its conduction edge passes over up to as many empty levels that are spread over fewer than ten atoms.", "run_times": ["r²SCAN and HSE06 on the channel's crystal (8 atoms): 8 s on 16 vCPUs (Intel Xeon).", "melt, quench and vibrations of the glass with PET-MAD, 6 runs (106 atoms): 1,852 to 4,318 s each on 4 vCPUs (AMD EPYC).", "r²SCAN relaxation of the glass in the DFT code, 6 runs (106 atoms): 170 to 486 s each on 16 vCPUs (Intel Xeon).", "levels of the glass in the DFT code, once with HSE06 and twice with dielectric-dependent PBE0, 6 runs (106 atoms): 339 to 698 s each on 16 vCPUs (Intel Xeon).", "melt and quench of the insulator on the channel with PET-MAD, 10 runs (282 atoms): 1,241 to 2,093 s each on 16 vCPUs (AMD EPYC).", "r²SCAN relaxation of the stack in the DFT code, 10 runs (378 atoms): 230 to 674 s each on 16 vCPUs (Intel Xeon)."]}